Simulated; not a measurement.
{"material": "amorphous Si₅₂N₃₈O₁₀ at 2.454 g/cm³", "nominal_atomic_percent": {"N": 38.0, "O": 10.0, "Si": 52.0}, "how_its_cells_were_made": "Learned potentials (NEPs) cooled 6 melts of about 100 atoms (starting temperature 3700 to 4300 K) at 6.6 to 28 K/ps, at the stated density. Of several coolings of each, the amorphous one of lowest energy was annealed by the learned potential PET-MAD. The amorphous ones were 5 from NEP89 and 1 from the NEP fitted to PBEsol. VASP, in r²SCAN+rVV10 without spin, then relaxed each glass's atoms at 0 K. Springs hindered gas molecules from forming while it was hot. The density is an input. So fast a quench leaves far more dangling bonds than a real film has, and the composition may really crystallise or unmix.", "cell": "Number 1 of 6. One cell's values scatter about the glass's.", "atoms_in_the_cell": {"N": 38, "O": 10, "Si": 52}, "structure": {"method": "A learned potential's quench, last relaxed in r²SCAN+rVV10 by our DFT code.", "cubic_cell_side_angstrom": 11.336, "positions_angstrom": {"N": [[8.64, 7.07, 9.61], [0.2, 10.09, 3.75], [0.27, 7.34, 4.8], [2.55, 6.14, 3.74], [7.34, 1.75, 5.47], [9.08, 9.87, 2.15], [4.93, 9.93, 3.63], [1.7, 5.87, 6.53], [5.09, 7.09, 3.96], [1.37, 6.16, 9.38], [2.62, 0.03, 3.79], [6.44, 10.61, 1.84], [8.16, 6.69, 0.66], [9.57, 5.46, 2.66], [0.43, 1.88, 3.78], [3.21, 7.96, 10.73], [5.38, 8.01, 1.36], [2.79, 8.74, 4.72], [6.65, 5.49, 2.47], [0.35, 4.61, 4.25], [10.48, 5.25, 11.19], [7.64, 10.58, 4.36], [7.73, 7.74, 3.45], [11.1, 7.89, 10.63], [4.02, 5.96, 1.33], [10.32, 9.56, 8.59], [2.27, 3.74, 2.3], [1.08, 5.96, 1.19], [1.8, 8.88, 8.56], [9.87, 0.49, 5.52], [5.84, 7.11, 10.2], [9.58, 3.2, 4.69], [3.84, 6.8, 8.23], [9.33, 5.91, 5.44], [9.52, 8.96, 5.14], [10.83, 7.3, 7.56], [3.62, 10.26, 1.21], [0.56, 9.73, 6.2]], "O": [[7.03, 10.9, 8.96], [5.59, 1.06, 10.58], [11.23, 4.35, 7.78], [4.08, 2.84, 0.55], [8.06, 0.31, 11.33], [5.63, 3.62, 10.05], [7.59, 9.2, 11.15], [3.5, 2.19, 9.33], [7.66, 2.08, 9.34], [8.1, 4.44, 10.33]], "Si": [[1.83, 10.47, 9.41], [6.67, 10.56, 7.38], [3.63, 10.3, 4.7], [2.58, 7.45, 9.19], [5.65, 1.42, 4.96], [2.51, 5.5, 2.08], [4.36, 3.89, 6.59], [0.61, 5.79, 7.84], [1.11, 8.85, 4.77], [6.84, 8.26, 6.97], [4.56, 7.18, 0.08], [2.65, 9.51, 0.01], [10.74, 10.41, 2.0], [4.66, 2.4, 10.45], [10.13, 7.41, 5.74], [3.44, 6.01, 6.71], [3.59, 7.18, 4.69], [6.56, 4.45, 3.82], [3.58, 2.62, 2.09], [8.92, 5.74, 10.77], [10.02, 7.97, 9.2], [6.57, 7.42, 4.83], [10.8, 2.06, 5.31], [7.11, 0.74, 10.06], [8.12, 6.41, 2.33], [7.85, 10.34, 0.96], [0.34, 8.96, 7.69], [6.23, 11.06, 3.52], [9.99, 4.83, 4.26], [6.41, 4.76, 7.5], [10.58, 10.32, 5.28], [7.41, 7.65, 10.78], [0.71, 3.41, 2.98], [7.11, 3.62, 9.36], [4.62, 3.32, 4.27], [5.29, 6.57, 2.36], [0.48, 6.33, 10.92], [7.99, 2.83, 4.35], [1.24, 5.91, 4.83], [0.27, 9.42, 0.02], [7.6, 5.57, 5.72], [5.05, 9.59, 1.94], [10.9, 4.96, 1.53], [8.5, 9.24, 3.72], [2.99, 0.34, 2.1], [5.6, 6.84, 8.44], [4.5, 0.18, 6.61], [3.08, 2.12, 7.69], [0.99, 0.36, 3.14], [10.76, 11.04, 9.61], [0.3, 2.65, 7.67], [8.11, 0.22, 5.75]]}}, "density": {"method": "It's an input.", "g_per_cm3": 2.45}, "pressure": {"method": "The static pressure at that density, in r²SCAN+rVV10 by our DFT code.", "known_error": "It was within 1.5 GPa of VASP's in 19 films. It depends on the quench, and isn't a prediction of a deposited film's stress.", "gpa": -1.5}, "thermal_conductivity": {"method": "Calculated by the harmonic theory of Allen and Feldman, in r²SCAN+rVV10 without spin, by our plane-wave PAW DFT code. That relaxed the cell's atoms again at its volume, to 0.003 eV/Å, and found its force constants by perturbation theory, at 500 eV and the k-point (¼, ¼, ¼). They were interpolated to 4×4×4 wavevectors, with the long-ranged forces of the Born charges. A mode's diffusivity sums its couplings to the others by the heat flux, and we gave that sum's delta function a Gaussian's standard deviation of 1.5 meV, which is four spacings of the lower half of the modes. The modes have Bose–Einstein statistics, and the structure is frozen at every temperature. Anharmonicity, the long free paths of sound waves, any electrons' heat and a film's interfaces are left out.", "known_error": "It failed its check, and can read far too low. For 17 films of silicon nitride, silicon and carbon at room temperature, it gave a median 0.7 of the measured value, and 0.4 to 1.0 for eight in ten. It told them apart no better than one constant does. Hydrogenated silicon came out at a third of the measured value, and a bulk diamond-like carbon at under a tenth. Three carbon films read 0.8 to 1.5 at room temperature, and 0.4 to 0.9 at 100 K.", "cautions": ["Some of these results are doubtful; see the notes after them."], "at_300_k_w_per_m_k": 0.844, "along_x_y_and_z_at_300_k_w_per_m_k": [0.938, 0.744, 0.849], "by_temperature_w_per_m_k": {"100 K": 0.371, "150 K": 0.555, "200 K": 0.685, "250 K": 0.777, "300 K": 0.844, "400 K": 0.931, "500 K": 0.982, "600 K": 1.01}, "notes_on_the_results": {"cautions": ["In this cell, halving or doubling the Gaussian changes the value at 100 K by 10%."]}}, "dielectric_response": {"method": "Perturbation theory in r²SCAN+rVV10 by our DFT code, on a shifted 2×2×2 mesh, with the ions' part from the harmonic modes at Γ. One soft mode can dominate that part in a cell.", "known_error": "These weren't checked against measurements, and defect levels in a quenched cell's gap can inflate them. In 16 cells the electronic constant was a median 7% above that of a method in VASP, and the static one 11%.", "electronic_dielectric_constant": 6.02, "static_dielectric_constant": 9.79, "mean_born_charges_e": {"N": -2.65, "O": -2.16, "Si": 2.35}}, "notes_on_the_results": {"remarks": ["The cells that count have small voids, as 2% of their volume lies over 2.5 Å from any atom."]}, "run_times": ["r²SCAN+rVV10 relaxation, perturbation theory with a field and Allen–Feldman sums in our DFT code (100 atoms): 820 s on 16 vCPUs (AMD EPYC)."]}